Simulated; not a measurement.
{"formula": "Zr2CoSb", "space_group": "P2_1/m", "property": "magnetic ground state among collinear orders", "method": {"name": "r²SCAN", "program": "dft", "known_error": "On metals of V to Ni other than oxides and halides in our tests, it told rightly whether a magnet has a net moment or is an antiferromagnet in 82 of 96, made strong magnets' net moments 14% too large on average, and gave moments to 13 of 22 that have no magnetic order. Its competing phases and elements may have used any of our builds. Put on one zero, their energies agreed within 0.13 meV per atom in nine of ten, but about one magnetic run in fifty ended in another state."}, "notes": ["The moments are spins alone, and a site's is that within a sphere whose radius is about 0.4 of its atom's shortest bond.", "A label such as Zr2 counts that element's sites, in the structure's order.", "The values with spin–orbit coupling rest on a further run, with no atom moved and the spins started along c. All the others leave it out.", "r²SCAN puts the magnetic metals Cr, Fe and Co too low in energy beside many of their compounds, so one that has been made can seem unstable, most of all where that element is among its competing phases.", "Plain r²SCAN's moments in the antiferromagnetic metals that we tested were about right where the measured ones are large, but 1 to 2 μB too high where those are about 2 μB or less. Plain r²SCAN also gives moments, small or large, to many metals that have no magnetic order."], "caution": "Some of these results are doubtful; see the notes after them.", "values": {"magnetic_order": "antiferromagnetic", "kind_of_order_is_decided_in_this_method": true, "net_moment_μB_per_formula_unit": 0.0, "site_moments_μB": {"Zr2": [0.09, -0.09], "Co": [1.22, -1.22]}, "with_spin_orbit": {"sizes_of_spin_moments_μB": {"Co": 1.22}}, "without_it_on_the_same_k_points": {"sizes_of_spin_moments_μB": {"Co": 1.22}}, "list_of_orders": [{"order": "the ground state's order (spins opposed in all of the Co–Co pairs at 3.77 Å, half at 4.24 Å, half at 4.77 Å and all at 5.65 Å)", "energy_meV_per_magnetic_atom": -39}, {"order": "spins opposed in all of the Co–Co pairs at 3.77 Å, half at 4.24 Å, half at 4.77 Å and half at 5.65 Å", "energy_meV_per_magnetic_atom": -28}, {"order": "spins opposed in all of the Co–Co pairs at 3.77 Å, half at 4.24 Å, half at 4.77 Å and none at 5.65 Å", "energy_meV_per_magnetic_atom": -23}, {"order": "spins opposed in none of the Co–Co pairs at 3.77 Å, all at 4.24 Å, none at 4.77 Å and all at 5.65 Å (0.7 μB on Co)", "energy_meV_per_magnetic_atom": -6.3}, {"order": "no moments", "energy_meV_per_magnetic_atom": 0}]}, "structure": {"cell": {"a": 5.645, "b": 3.804, "c": 7.833, "beta": 108.3}, "sites": [["Zr", "2e", 0.1739, 0.25, 0.4053], ["Zr", "2e", 0.7553, 0.25, 0.9462], ["Co", "2e", 0.1117, 0.25, 0.7922], ["Sb", "2e", 0.6203, 0.25, 0.2885]], "relaxed_in": "r²SCAN", "starting_structure": "a calculated one from the Alexandria database"}, "ground_state": {"method": "r²SCAN", "program": "dft", "energy_above_hull_meV_per_atom": 81}, "notes_on_the_results": {"notes": ["By their coarse meshes of k-points, the list's energies can be several meV off.", "Spins are opposed in all of the Co–Co pairs at 3.80 Å and in half at 4.29 Å. The spins form (1 1 −2) layers 1.2 to 1.5 Å apart, two up and two down. Only some starts reach its moments, and DFT often gives such a metal moments that the real one lacks, so this one's may not be real.", "This is the lowest state found from 14 collinear starts. The list's distances and energies, per Co, are from rougher runs with fewer k-points, on the structure relaxed from parallel spins. With the two compared states relaxed and with the full k-points, this state lies 49 meV per Co below the state without moments. The list leaves out further states, from −3.9 up."]}}